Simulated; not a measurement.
{"formula": "Sr2ZnTaO6", "space_group": "C2/m", "property": "magnetic ground state among collinear orders", "method": {"name": "r²SCAN", "program": "dft", "known_error": "On oxides and halides that come out as metals without a U in our tests, it told rightly whether a magnet has a net moment or is an antiferromagnet in 25 of 44, and gave moments to 32 of 38 that have no magnetic order. Its competing phases and elements may have used any of our builds. Put on one zero, their energies agreed within 0.13 meV per atom in nine of ten, but about one magnetic run in fifty ended in another state."}, "notes": ["The moments are spins alone, and a site's is that within a sphere whose radius is about 0.4 of its atom's shortest bond.", "A label such as O1 counts that element's sites, in the structure's order.", "The values with spin–orbit coupling rest on a further run, with no atom moved and the spins started along c. All the others leave it out.", "r²SCAN can give a metal moments that are too large, or that the real one lacks, and can choose the wrong order."], "caution": "Some of these results are doubtful; see the notes after them.", "structure": {"cell": {"a": 9.741, "b": 5.614, "c": 5.667, "beta": 125.6}, "sites": [["Sr", "4i", 0.2507, 0, 0.7537], ["Zn", "2a", 0, 0, 0], ["Ta", "2d", 0, 0.5, 0.5], ["O", "4i", 0.2539, 0, 0.3079], ["O", "8j", 0.0283, 0.2536, 0.7733]], "relaxed_in": "r²SCAN", "starting_structure": "a calculated one from the Open Quantum Materials Database"}, "values": {"magnetic_order": "ferromagnetic", "kind_of_order_is_decided_in_this_method": true, "net_moment_μB_per_formula_unit": 1.0, "magnetisation_T": 0.092, "site_moments_μB": {"Zn": 0.14, "O1": 0.15, "O2": 0.14}, "spin_polarisation_at_fermi_level_percent": -87, "whole_band_gap_of_the_insulating_spin_eV": 4.95, "with_spin_orbit": {"sizes_of_spin_moments_μB": {"O": 0.14}, "net_spin_moment_μB_per_formula_unit": 0.96}, "without_it_on_the_same_k_points": {"sizes_of_spin_moments_μB": {"O": 0.14}, "net_spin_moment_μB_per_formula_unit": 1.0}, "list_of_orders": [{"order": "parallel spins", "energy_meV_per_magnetic_atom": 0}, {"order": "no moments", "energy_meV_per_magnetic_atom": 0.7}]}, "ground_state": {"method": "r²SCAN", "program": "dft", "energy_above_hull_meV_per_atom": 69}, "notes_on_the_results": {"notes": ["By their coarse meshes of k-points, the list's energies can be several meV off.", "The polarisation is averaged over about 0.1 eV, and is negative since it favours the minority spin.", "This is the lowest state found from 13 collinear starts. The list's distances and energies, per Zn, are from rougher runs with fewer k-points, on the structure relaxed from parallel spins. With the full k-points, and relaxed only where that promised a gain, the best other state lies 21 meV per Zn higher.", "It is a half-metal, with its gap in the majority spin. The polarisation's average reaches an edge of that gap, so the polarisation isn't a half-metal's 100% in the other spin, and the crystal may only be near one. The crystal's carriers and moments are those of holes in its anions' p bands. A functional without exact exchange spreads such holes too far, and so can a hybrid on the same symmetric structure. A real crystal would probably trap them, on single anions or in bonds between two, and not be a magnetic metal."]}}